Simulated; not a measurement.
{"formula": "Ag2In2Se3S", "space_group": "C2", "property": "surface energy and band edges", "of": {"face": "(0 0 1)", "terminations": ["Se, with In at 0.72 Å beneath it as cut", "Ag, with Se at 1.02 Å beneath it as cut"]}, "method": {"name": "r²SCAN+rVV10 on a slab, with HSE06 for the band edges that are marked so", "program": "dft", "known_error": "In our tests on ten faces, ionisation energies were on average 0.4 eV off in HSE06 and 0.8 in r²SCAN, and up to 1.1 and 1.7 too low (MgO), and seven faces' affinities 0.3 and 0.4 eV off on average, and up to 0.9 and 1.2; the surface energy is untested."}, "notes": ["The cut breaks 5.0 Ag–Se (2.61 to 2.75 Å), 2.5 Ag–S (2.49 Å) and 2.5 In–Se (2.59 Å) bonds per nm², for the two new faces together.", "The slab's two sides differ, so its energy and stress are their means, and any pair of numbers is in the order of the terminations.", "The slab is bare and stoichiometric. A learned potential (PET-OMat) chose its cut and starting positions, from which r²SCAN+rVV10 relaxed it, with its middle held. A reconstruction may have been missed.", "The remaining notes are on the crystal's structure and ground state.", "r²SCAN+rVV10 puts Cu's and Ag's filled d levels too high, so such a compound's gap is typically 0.6 to 1.1 eV too narrow, and can close."], "caution": "Some of these results are doubtful; see the notes after them.", "structure": {"cell": {"a": 13.032, "b": 6.131, "c": 5.966, "beta": 117.44}, "sites": [["Ag", "4c", 0.1118, 0, 0.8065], ["In", "4c", 0.1266, 0.5084, 0.3721], ["Se", "2a", 0, 0.7637, 0], ["Se", "4c", 0.2403, 0.2386, 0.2365], ["S", "2b", 0, 0.292, 0.5]], "relaxed_in": "r²SCAN+rVV10", "starting_structure": "a calculated one, made by putting other elements into a structure from the Materials Project or the Crystallography Open Database and relaxing it with the learned potential PET-OMat", "slab": {"atoms": 32, "thickness_A": 21.2, "surface_cell": {"a": 6.13, "b": 7.2, "gamma": 115.2}}}, "values": {"mean_surface_energy_J_per_m2": 0.49, "ionisation_energy_eV": [5.79, 5.65], "electron_affinity_eV": [5.19, 5.05], "ionisation_energy_hse06_eV": [6.15, 5.98], "electron_affinity_hse06_eV": [4.99, 4.82], "mean_tensile_surface_stress_averaged_over_directions_N_per_m": 0.1, "outer_atoms_move_out_from_slab_middle_A": [{"Se": -0.06}, {"Ag": -1.28}]}, "ground_state": {"method": "r²SCAN+rVV10", "program": "dft", "energy_above_hull_meV_per_atom": 2, "magnetic_order": "none"}, "notes_on_the_results": {"notes": ["Relaxing moves Ag atoms by up to 1.4 Å, so the values are of a face that has rearranged, and may no longer end as it was cut."]}, "run_times": {"this_property": ["The learned potential PET-OMat, first guess at the structure, which DFT may not use (8 atoms): 10 s on 4 vCPUs (AMD EPYC).", "The learned potential PET-OMat, screening and relaxations of candidate slabs, 3 runs (at most 128 atoms): from 47 s (1 face) to 4.3 min (14 faces) on 16 vCPUs (AMD EPYC), summing to 5.9 min.", "r²SCAN+rVV10 single point, 14 runs (cell with vacuum): from 16 s (24 atoms, 9 k-points) to 40 s (32 atoms, 20 k-points) on 16 vCPUs, summing to 7.4 min.", "r²SCAN+rVV10 single point, 3 runs (8 atoms, 140 k-points): 30 to 32 s each on 4 vCPUs (AMD EPYC), summing to 93 s.", "r²SCAN+rVV10 relaxation in a fixed cell, 7 runs (16 k-points, cell with vacuum): from 41 s (24 atoms, 6 steps) to 73 s (32 atoms, 6 steps) on 16 vCPUs, summing to 6.2 min.", "r²SCAN+rVV10 single point with band energies, 3 runs (32 atoms, 20 k-points, cell with vacuum): from 57 s (bands at 20 k-points) to 75 s (bands at 29 k-points) on 16 vCPUs (AMD EPYC), summing to 3.2 min.", "r²SCAN+rVV10 single point with band energies, 2 runs (8 atoms, bands at 1 k-point): 13 s (75 k-points) and 17 s (5×5×5 k-mesh) on 4 vCPUs (AMD EPYC).", "HSE06 single point (8 atoms, 75 k-points): 28 s on 16 vCPUs (Intel Xeon).", "HSE06 single point, 3 runs (24 atoms, 9 k-points, cell with vacuum): 8.3 to 11 min each on 16 vCPUs (AMD EPYC), summing to 28 min.", "Together these used 14 vCPU-hours.", "These runs were for 4 cuts of its faces together."]}}